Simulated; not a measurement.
{"formula": "Cu4SnSb", "space_group": "F-43m", "property": "Bader charges", "method": {"name": "r²SCAN, with Bader's analysis of the density", "program": "our DFT code", "known_error": "In our tests on over 100 crystals, our DFT code's and VASP's mean charges of an element differed by 0.01 e in the median, and by about 0.3 e at most, in perchlorates, where our DFT code's match a calculation with all the electrons."}, "notes": ["A Bader charge is not an oxidation state: in a salt it's usually smaller, and in an alloy it also counts how the atoms share the space.", "Our own script averages the atoms' charges, and gives any maximum of the density on a bond between two like atoms of a non-metal or metalloid to those atoms.", "Electrons between the atoms, as in an electride, count as an atom's unless the density has a maximum there.", "The values leave out spin–orbit coupling."], "values": {"mean_charges_e": {"Cu": -0.08, "Sn": 0.31, "Sb": 0.01}, "mean_basin_volumes_Å3": {"Cu": 13.0, "Sn": 19.8, "Sb": 21.8}}, "structure": {"cell": {"a": 7.209}, "sites": [["Cu", "16e", 0.6251, 0.6251, 0.6251], ["Sn", "4a", 0, 0, 0], ["Sb", "4c", 0.25, 0.25, 0.25]], "relaxed_in": "r²SCAN", "starting_structure": "a calculated one from the Alexandria database"}, "ground_state": {"method": "r²SCAN", "program": "our DFT code", "energy_above_hull_meV_per_atom": 167, "magnetic_order": "none"}, "run_times": {"this_property": ["Our DFT code, r²SCAN single point with Bader charges (6 atoms, 1,024 k-points): 20 s on 4 vCPUs (Intel Xeon)."]}}